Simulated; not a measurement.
{"formula": "BaScBS4", "space_group": "P2_1/m", "property": "effective masses", "method": {"name": "r²SCAN without spin–orbit coupling or phonons, as the bare bands' conductivity masses, averaged over each edge's carriers at 300 K", "program": "The DFT code and BoltzTraP2 26.3.1", "known_error": "In our tests against HSE06 with spin–orbit coupling, r²SCAN's mean masses were 8% off for the electrons of 12 semiconductors and 13% off for the holes of nine, which were mostly too light."}, "notes": ["A carrier's mass is the harmonic mean over directions.", "The distance to the next band is the least at one k-point, among the states within 0.1 eV of the edge.", "Coordinates of k are in the reciprocal axes of the conventional cell.", "The remaining notes are on the crystal's structure and ground state.", "The gap in r²SCAN is typically 20 to 30% too narrow, by our tests."], "structure": {"cell": {"a": 5.956, "b": 6.379, "c": 8.199, "beta": 108.58}, "sites": [["Ba", "2e", 0.231, 0.25, 0.4304], ["Sc", "2e", 0.2708, 0.25, 0.9481], ["B", "2e", 0.7139, 0.25, 0.8279], ["S", "2e", 0.8978, 0.25, 0.6677], ["S", "2e", 0.9214, 0.25, 0.0593], ["S", "4f", 0.4953, 0.5096, 0.2091]], "relaxed_in": "r²SCAN", "starting_structure": "a calculated one from the Alexandria database"}, "values": {"electron_mass_mₑ": 1.2, "electron_masses_by_direction_mₑ": {"along b": 0.87, "at 2° from [10−1]": 1.3, "at 17° from [101]": 2.0}, "electron_density_of_states_mass_mₑ": 1.8, "effective_density_of_conduction_states_at_300_K_per_cm3": 5.9e+19, "conduction_bottom_at": "near k = (0.4, 0, −0.07)", "distance_to_the_next_conduction_band_eV": 0.38, "hole_mass_mₑ": 0.91, "hole_masses_by_direction_mₑ": {"along b": 0.36, "at 17° from the normal to the ab plane": 2.9, "at 17° from a": 6.4}, "hole_density_of_states_mass_mₑ": 1.7, "effective_density_of_valence_states_at_300_K_per_cm3": 5.6e+19, "valence_top_at": "Γ", "distance_to_the_next_valence_band_eV": 0.6}, "ground_state": {"method": "r²SCAN", "program": "dft", "energy_above_hull_meV_per_atom": 73, "magnetic_order": "none"}, "run_times": {"this_property": ["r²SCAN single point with band energies, 6 runs (14 atoms, 30 k-points): from 8 s (bands at 63 k-points) to 17 s (bands at 320 k-points) on 16 vCPUs (AMD EPYC), summing to 80 s.", "r²SCAN single point with band energies (14 atoms, 30 k-points, bands at 1 k-point): 7 s on 4 vCPUs (AMD EPYC).", "BoltzTraP2, band interpolation and Boltzmann transport (14 atoms, 4 bands, 672 irreducible k-points): 27 s on 4 vCPUs (AMD EPYC).", "Together these used 24 vCPU-minutes."]}}